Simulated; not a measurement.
{"material": "amorphous Y₀.₈Sr₀.₂O₁.₂N₀.₁₃ on SiGe₃", "family": "amorphous insulators on silicon, germanium and other cubic channels", "design": {"channel": "SiGe3", "host": "Y", "guest": "Sr", "share": 0.2, "nitrogen": 0.1}, "what": "one periodic stack of amorphous Y₀.₈Sr₀.₂O₁.₂N₀.₁₃ and SiGe₃(001), with two interfaces", "formula": "Sr10Y40Ge64N8O74Si24", "method": "A stack is periodic, with two abrupt interfaces on SiGe₃(001), and has no native oxide, interlayer, hydrogen or fixed charge. The insulator has just enough extra anions to take the electrons of the faces' cut bonds. The channel is an unstrained, ordered cell of eight atoms, and not a random alloy. The insulator was melted and quenched between the faces by the learned potential PET-MAD, with every mass set to 25 u, under restraints that keep the channel whole, its back bonds free of anions, the anions apart and the film unpolarised. Then r²SCAN relaxed it for up to about eight steps at one k-point, with the channel's inner planes held, and lined up the two sides by the potentials at their atoms. The insulator's edges are medians over 6 cells of the glass alone, which PET-MAD quenched and r²SCAN relaxed. They are from PBE0 with 1/ε∞ of exact exchange, in one snapshot of PET-MAD's zero-point and 300 K vibrations. The channel's edges are HSE06's at r²SCAN's lattice, with the valence edge raised as spin–orbit coupling raises r²SCAN's. The code is our DFT code, but for the channel's lattice and spin–orbit shift and the glass's ε∞, which are VASP's.", "check_against_measurements": {"summary": "This method failed its check, against internal photoemission from one group on 12 channels and photoemission from seven groups on silicon. Between channels, a change in the insulator's conduction edge over the channel's valence edge was 0.68 eV off (root mean square), where 0.5 was allowed and predicting no change gives 0.70. A change of insulator was 0.69 eV off for electrons, against 0.64, and 0.87 for holes, against 0.92. Without silica, both were about twice as far off as predicting no change. Against internal photoemission, the conduction edges of insulators other than silica lay 0.5 eV too low on silicon, on average, and 0.5 eV too high on germanium. Barriers for holes were 0.7 eV too high on average, and Al₂O₃'s and HfO₂'s on silicon 0.9 to 2.3 eV too high. Nine of the alloy channels weren't compared, SiGe among them. The channel's gap, which the barrier for electrons subtracts, is unchecked, as are the density, the permittivity and the bonds.", "properties": {}}, "caveats": ["The potential feels no long-range field, and it sets where the ions near the interface end up, and so the interface's dipole. Melting eight pairs again in r²SCAN moved their mean barriers by up to 0.7 eV, and the standard errors leave that out.", "A stack has a gap if r²SCAN gives it over 0.3 eV at its one k-point. The others are averaged in, and the mean is unsound if they are the majority.", "By our own rule, a cell is partly crystallised if its cations' strongest Bragg peak is over half a perfect crystal's. Glassy ones have 0.15 to 0.4 of it, and some lie between.", "The hybrid's gaps of these glasses can miss those of real films by about 2 eV either way. Silica's is 9.9 eV against a measured 8.9 (Afanas'ev and Stesmans, 2000)."], "this_stack": {"electron_barrier_ev": 2.301, "hole_barrier_ev": 1.06, "r2scan_gap_at_one_k_point_ev": 0.075}, "mean_of_all_stacks": {"electron_barrier_ev": 1.843, "hole_barrier_ev": 1.515, "percent_with_a_gap": 50.0}, "partly_crystallised": false, "strongest_bragg_peak_of_the_cations": 0.331, "mean_atom_of_the_channel_faces": {"bonds_to_insulator_anions": 1.875, "bonds_to_insulator_cations": 0.0, "bonds_along_the_face": 0.125, "share_with_under_four_bonds": 0.062}, "largest_force_left_ev_angstrom": 1.503, "quench_ps": 13.8, "structure_from_learned_potential": {"lattice_angstrom": [[11.229, 0.0, 0.0], [0.0, 11.229, 0.0], [0.0, 0.0, 32.991]], "sites_fractional": [["Ge", 0.0238, 0.0175, 0.4229], ["Ge", 0.2353, 0.2347, 0.4198], ["Ge", 0.0222, 0.5016, 0.4296], ["Ge", 0.2389, 0.731, 0.4227], ["Ge", 0.5236, 0.0344, 0.4288], ["Ge", 0.7445, 0.2403, 0.4242], ["Ge", 0.519, 0.5159, 0.4261], ["Ge", 0.7522, 0.7247, 0.4301], ["Ge", 0.3782, 0.1196, 0.3808], ["Ge", 0.382, 0.6236, 0.3812], ["Ge", 0.8754, 0.1211, 0.3814], ["Ge", 0.8851, 0.6147, 0.3835], ["Si", 0.125, 0.3796, 0.3803], ["Si", 0.132, 0.8763, 0.3812], ["Si", 0.6301, 0.3775, 0.3828], ["Si", 0.6355, 0.879, 0.3898], ["Si", 0.2526, 0.9976, 0.3397], ["Si", 0.2523, 0.5003, 0.3404], ["Si", 0.7485, 0.9955, 0.3421], ["Si", 0.7514, 0.5002, 0.3411], ["Ge", 0.0005, 0.252, 0.3404], ["Ge", 0.0007, 0.7525, 0.3412], ["Ge", 0.5017, 0.2544, 0.3411], ["Ge", 0.5086, 0.7591, 0.3431], ["Ge", 0.1264, 0.1236, 0.2978], ["Ge", 0.3736, 0.3764, 0.2978], ["Ge", 0.1264, 0.6236, 0.2978], ["Ge", 0.3736, 0.8764, 0.2978], ["Ge", 0.6264, 0.1236, 0.2978], ["Ge", 0.8736, 0.3764, 0.2978], ["Ge", 0.6264, 0.6236, 0.2978], ["Ge", 0.8736, 0.8764, 0.2978], ["Ge", 0.0014, 0.9986, 0.2543], ["Ge", 0.2486, 0.2514, 0.2543], ["Ge", 0.0014, 0.4986, 0.2543], ["Ge", 0.2486, 0.7514, 0.2543], ["Ge", 0.5014, 0.9986, 0.2543], ["Ge", 0.7486, 0.2514, 0.2543], ["Ge", 0.5014, 0.4986, 0.2543], ["Ge", 0.7486, 0.7514, 0.2543], ["Ge", 0.3736, 0.1236, 0.2118], ["Ge", 0.3736, 0.6236, 0.2118], ["Ge", 0.8736, 0.1236, 0.2118], ["Ge", 0.8736, 0.6236, 0.2118], ["Si", 0.1264, 0.3764, 0.2118], ["Si", 0.1264, 0.8764, 0.2118], ["Si", 0.6264, 0.3764, 0.2118], ["Si", 0.6264, 0.8764, 0.2118], ["Si", 0.2486, 0.9986, 0.1702], ["Si", 0.2486, 0.4986, 0.1702], ["Si", 0.7486, 0.9986, 0.1702], ["Si", 0.7486, 0.4986, 0.1702], ["Ge", 0.0014, 0.2514, 0.1702], ["Ge", 0.0014, 0.7514, 0.1702], ["Ge", 0.5014, 0.2514, 0.1702], ["Ge", 0.5014, 0.7514, 0.1702], ["Ge", 0.1264, 0.1236, 0.1276], ["Ge", 0.3736, 0.3764, 0.1276], ["Ge", 0.1264, 0.6236, 0.1276], ["Ge", 0.3736, 0.8764, 0.1276], ["Ge", 0.6264, 0.1236, 0.1276], ["Ge", 0.8736, 0.3764, 0.1276], ["Ge", 0.6264, 0.6236, 0.1276], ["Ge", 0.8736, 0.8764, 0.1276], ["Ge", 0.0054, 0.9996, 0.0844], ["Ge", 0.2524, 0.2449, 0.0839], ["Ge", 0.0046, 0.5014, 0.0832], ["Ge", 0.2531, 0.7421, 0.0828], ["Ge", 0.5037, 0.9991, 0.0826], ["Ge", 0.7463, 0.256, 0.0833], ["Ge", 0.5066, 0.5024, 0.0798], ["Ge", 0.7467, 0.7515, 0.0822], ["Ge", 0.3739, 0.117, 0.0392], ["Ge", 0.3738, 0.6213, 0.0335], ["Ge", 0.8721, 0.1243, 0.0439], ["Ge", 0.865, 0.6165, 0.0396], ["Si", 0.144, 0.3815, 0.0424], ["Si", 0.1399, 0.8807, 0.0437], ["Si", 0.6434, 0.3867, 0.0362], ["Si", 0.6228, 0.8778, 0.037], ["Si", 0.2838, 0.9576, 0.9969], ["Si", 0.288, 0.4606, 0.9877], ["Si", 0.7761, 0.9855, 0.9994], ["Si", 0.7685, 0.4366, 0.974], ["Ge", 0.9994, 0.2615, 0.0059], ["Ge", 0.9905, 0.7771, 0.0059], ["Ge", 0.4978, 0.2601, 0.0018], ["Ge", 0.4532, 0.7963, 0.9944], ["Y", 0.8734, 0.0799, 0.6027], ["Y", 0.7578, 0.7416, 0.6324], ["Sr", 0.3663, 0.2195, 0.836], ["O", 0.5636, 0.2737, 0.8684], ["O", 0.9783, 0.8693, 0.5568], ["O", 0.6342, 0.1397, 0.4441], ["O", 0.8391, 0.6462, 0.5752], ["O", 0.9889, 0.7538, 0.8012], ["O", 0.6476, 0.5599, 0.7852], ["O", 0.3483, 0.0058, 0.824], ["N", 0.701, 0.3733, 0.9347], ["N", 0.2341, 0.0009, 0.5268], ["O", 0.0577, 0.1466, 0.592], ["Sr", 0.8933, 0.9682, 0.8143], ["Y", 0.9829, 0.5062, 0.6776], ["Sr", 0.0149, 0.7488, 0.8758], ["Y", 0.815, 0.496, 0.887], ["O", 0.2756, 0.7825, 0.4715], ["O", 0.3206, 0.1753, 0.6006], ["O", 0.8717, 0.18, 0.8905], ["Y", 0.4372, 0.5578, 0.7841], ["O", 0.7027, 0.8765, 0.7836], ["Y", 0.0932, 0.5739, 0.7716], ["Y", 0.0231, 0.5414, 0.9589], ["Y", 0.1928, 0.4953, 0.8677], ["O", 0.0586, 0.4135, 0.8075], ["O", 0.55, 0.2392, 0.672], ["O", 0.4641, 0.5001, 0.4749], ["Y", 0.5128, 0.9281, 0.7993], ["O", 0.4099, 0.8666, 0.7441], ["O", 0.7581, 0.0324, 0.9535], ["O", 0.695, 0.4724, 0.5388], ["O", 0.4624, 0.36, 0.7895], ["O", 0.7103, 0.3446, 0.7434], ["Sr", 0.3857, 0.0359, 0.7028], ["Y", 0.1493, 0.8123, 0.6748], ["Y", 0.9185, 0.7611, 0.7355], ["O", 0.0272, 0.4742, 0.6139], ["O", 0.8169, 0.7236, 0.4794], ["O", 0.8082, 0.2945, 0.468], ["O", 0.6232, 0.5241, 0.8662], ["Y", 0.7579, 0.2698, 0.6704], ["N", 0.2022, 0.469, 0.9464], ["O", 0.9034, 0.9508, 0.7389], ["O", 0.0897, 0.0627, 0.8719], ["O", 0.9003, 0.5513, 0.7407], ["Y", 0.7073, 0.9742, 0.7179], ["O", 0.2514, 0.5918, 0.8066], ["O", 0.5642, 0.7038, 0.6315], ["O", 0.4708, 0.7294, 0.812], ["O", 0.8119, 0.5664, 0.9554], ["Sr", 0.2585, 0.5207, 0.5042], ["Y", 0.2626, 0.9864, 0.8856], ["O", 0.5562, 0.0915, 0.7534], ["N", 0.9681, 0.7177, 0.6598], ["O", 0.8851, 0.9088, 0.8868], ["O", 0.3264, 0.7142, 0.669], ["O", 0.9446, 0.3017, 0.7019], ["O", 0.815, 0.0836, 0.5357], ["O", 0.8834, 0.8883, 0.988], ["O", 0.6052, 0.8158, 0.5175], ["O", 0.2245, 0.9901, 0.954], ["Y", 0.696, 0.5452, 0.7207], ["O", 0.8098, 0.6779, 0.8714], ["O", 0.3152, 0.4455, 0.6236], ["O", 0.8301, 0.3655, 0.8322], ["O", 0.1583, 0.0087, 0.6829], ["O", 0.7184, 0.7462, 0.7041], ["Y", 0.3483, 0.1795, 0.5189], ["Y", 0.6447, 0.3864, 0.8194], ["Y", 0.5835, 0.618, 0.5156], ["Y", 0.8311, 0.4403, 0.5926], ["O", 0.9061, 0.3801, 0.9838], ["O", 0.1155, 0.1409, 0.4404], ["Y", 0.3875, 0.7298, 0.6033], ["Y", 0.7918, 0.886, 0.5314], ["Y", 0.6828, 0.7142, 0.8249], ["O", 0.1905, 0.8045, 0.6064], ["O", 0.7824, 0.4803, 0.6602], ["N", 0.4869, 0.5487, 0.7173], ["N", 0.3949, 0.3595, 0.9731], ["O", 0.31, 0.2868, 0.4617], ["O", 0.97, 0.1699, 0.784], ["O", 0.9248, 0.3813, 0.5371], ["O", 0.0709, 0.644, 0.5259], ["O", 0.9793, 0.9533, 0.4687], ["O", 0.498, 0.7537, 0.9448], ["Y", 0.1699, 0.3209, 0.5988], ["O", 0.1496, 0.605, 0.4372], ["Y", 0.9022, 0.5549, 0.5113], ["Y", 0.9084, 0.3508, 0.7667], ["O", 0.2529, 0.7927, 0.8726], ["Y", 0.7123, 0.256, 0.5297], ["Sr", 0.0191, 0.1958, 0.5139], ["O", 0.1861, 0.3073, 0.8731], ["Y", 0.9915, 0.1011, 0.7106], ["N", 0.7555, 0.2542, 0.6016], ["Sr", 0.7234, 0.8078, 0.9229], ["Y", 0.5055, 0.7547, 0.6963], ["Y", 0.5363, 0.2766, 0.7352], ["Sr", 0.2421, 0.8174, 0.7933], ["O", 0.3537, 0.148, 0.9026], ["O", 0.0118, 0.5313, 0.8942], ["O", 0.4063, 0.6647, 0.541], ["O", 0.7517, 0.909, 0.5973], ["Y", 0.2344, 0.2508, 0.9355], ["O", 0.2146, 0.3236, 0.5372], ["O", 0.5871, 0.8431, 0.8659], ["Y", 0.4107, 0.872, 0.5163], ["O", 0.6302, 0.6249, 0.4432], ["Y", 0.0103, 0.2437, 0.8468], ["Y", 0.9601, 0.041, 0.923], ["Y", 0.3154, 0.5245, 0.6822], ["Sr", 0.5715, 0.0303, 0.609], ["Y", 0.5135, 0.4168, 0.9105], ["O", 0.0594, 0.1911, 0.9626], ["O", 0.4475, 0.0191, 0.4742], ["Y", 0.1054, 0.8557, 0.5081], ["O", 0.3823, 0.5274, 0.8793], ["N", 0.8237, 0.0839, 0.6728], ["Y", 0.6843, 0.1841, 0.9142], ["O", 0.5272, 0.2119, 0.5436], ["O", 0.1191, 0.7454, 0.7346], ["O", 0.5561, 0.9404, 0.6757], ["O", 0.0438, 0.7327, 0.9577], ["O", 0.1515, 0.4917, 0.7133], ["Sr", 0.4867, 0.3239, 0.607], ["Y", 0.0281, 0.6954, 0.5914], ["Y", 0.43, 0.7194, 0.8801], ["O", 0.4116, 0.9103, 0.5832], ["O", 0.5629, 0.1739, 0.9644], ["Y", 0.2155, 0.0106, 0.5927]]}, "structure_after_r2scan": {"lattice_angstrom": [[11.229, 0.0, 0.0], [0.0, 11.229, 0.0], [0.0, 0.0, 32.991]], "sites_fractional": [["Ge", 0.0205, 0.019, 0.4235], ["Ge", 0.2312, 0.2365, 0.4219], ["Ge", 0.0157, 0.4991, 0.4294], ["Ge", 0.2317, 0.7294, 0.4237], ["Ge", 0.512, 0.0295, 0.4296], ["Ge", 0.7347, 0.2334, 0.4254], ["Ge", 0.5152, 0.5163, 0.4273], ["Ge", 0.7451, 0.7202, 0.4301], ["Ge", 0.3724, 0.1208, 0.3807], ["Ge", 0.3789, 0.6249, 0.382], ["Ge", 0.8716, 0.121, 0.3817], ["Ge", 0.8809, 0.6133, 0.3826], ["Si", 0.1229, 0.3794, 0.3801], ["Si", 0.1279, 0.8759, 0.3817], ["Si", 0.6255, 0.3758, 0.3839], ["Si", 0.6296, 0.8765, 0.3895], ["Si", 0.2501, 0.9961, 0.3401], ["Si", 0.2513, 0.4992, 0.3409], ["Si", 0.7466, 0.9941, 0.3424], ["Si", 0.7479, 0.4975, 0.3414], ["Ge", 0.9994, 0.2505, 0.3406], ["Ge", 0.9986, 0.7512, 0.3414], ["Ge", 0.5002, 0.2527, 0.3414], ["Ge", 0.5061, 0.7567, 0.3428], ["Ge", 0.1264, 0.1236, 0.2978], ["Ge", 0.3736, 0.3764, 0.2978], ["Ge", 0.1264, 0.6236, 0.2978], ["Ge", 0.3736, 0.8764, 0.2978], ["Ge", 0.6264, 0.1236, 0.2978], ["Ge", 0.8736, 0.3764, 0.2978], ["Ge", 0.6264, 0.6236, 0.2978], ["Ge", 0.8736, 0.8764, 0.2978], ["Ge", 0.0014, 0.9986, 0.2543], ["Ge", 0.2486, 0.2514, 0.2543], ["Ge", 0.0014, 0.4986, 0.2543], ["Ge", 0.2486, 0.7514, 0.2543], ["Ge", 0.5014, 0.9986, 0.2543], ["Ge", 0.7486, 0.2514, 0.2543], ["Ge", 0.5014, 0.4986, 0.2543], ["Ge", 0.7486, 0.7514, 0.2543], ["Ge", 0.3736, 0.1236, 0.2118], ["Ge", 0.3736, 0.6236, 0.2118], ["Ge", 0.8736, 0.1236, 0.2118], ["Ge", 0.8736, 0.6236, 0.2118], ["Si", 0.1264, 0.3764, 0.2118], ["Si", 0.1264, 0.8764, 0.2118], ["Si", 0.6264, 0.3764, 0.2118], ["Si", 0.6264, 0.8764, 0.2118], ["Si", 0.2486, 0.9986, 0.1702], ["Si", 0.2486, 0.4986, 0.1702], ["Si", 0.7486, 0.9986, 0.1702], ["Si", 0.7486, 0.4986, 0.1702], ["Ge", 0.0014, 0.2514, 0.1702], ["Ge", 0.0014, 0.7514, 0.1702], ["Ge", 0.5014, 0.2514, 0.1702], ["Ge", 0.5014, 0.7514, 0.1702], ["Ge", 0.1264, 0.1236, 0.1276], ["Ge", 0.3736, 0.3764, 0.1276], ["Ge", 0.1264, 0.6236, 0.1276], ["Ge", 0.3736, 0.8764, 0.1276], ["Ge", 0.6264, 0.1236, 0.1276], ["Ge", 0.8736, 0.3764, 0.1276], ["Ge", 0.6264, 0.6236, 0.1276], ["Ge", 0.8736, 0.8764, 0.1276], ["Ge", 0.0052, 0.9985, 0.0849], ["Ge", 0.252, 0.2451, 0.0846], ["Ge", 0.0031, 0.4977, 0.0815], ["Ge", 0.2544, 0.7402, 0.083], ["Ge", 0.5034, 0.9996, 0.0829], ["Ge", 0.747, 0.2522, 0.0852], ["Ge", 0.504, 0.5039, 0.0807], ["Ge", 0.7398, 0.7535, 0.0808], ["Ge", 0.3726, 0.118, 0.0396], ["Ge", 0.3721, 0.6194, 0.0324], ["Ge", 0.8722, 0.1231, 0.0447], ["Ge", 0.872, 0.6331, 0.0358], ["Si", 0.1455, 0.3803, 0.042], ["Si", 0.1402, 0.8793, 0.0445], ["Si", 0.6373, 0.3793, 0.0405], ["Si", 0.6217, 0.8818, 0.0354], ["Si", 0.2845, 0.956, 0.999], ["Si", 0.2861, 0.4556, 0.9875], ["Si", 0.7792, 0.9879, 0.9991], ["Si", 0.7628, 0.4371, 0.9834], ["Ge", 0.0002, 0.2595, 0.0081], ["Ge", 0.9975, 0.7834, 0.0023], ["Ge", 0.4945, 0.2615, 0.0032], ["Ge", 0.4522, 0.7996, 0.9945], ["Y", 0.8513, 0.0691, 0.5988], ["Y", 0.7325, 0.7324, 0.6308], ["Sr", 0.3688, 0.2109, 0.8375], ["O", 0.5653, 0.282, 0.8718], ["O", 0.9589, 0.8659, 0.5578], ["O", 0.62, 0.1369, 0.4444], ["O", 0.8144, 0.64, 0.57], ["O", 0.9196, 0.7398, 0.8024], ["O", 0.6344, 0.562, 0.7838], ["O", 0.3416, 0.996, 0.8261], ["N", 0.6996, 0.403, 0.9393], ["N", 0.2171, 0.9901, 0.5285], ["O", 0.0341, 0.1408, 0.5939], ["Sr", 0.866, 0.9723, 0.81], ["Y", 0.9602, 0.4987, 0.675], ["Sr", 0.9945, 0.7476, 0.8747], ["Y", 0.806, 0.4893, 0.8853], ["O", 0.2605, 0.7801, 0.4727], ["O", 0.2922, 0.1705, 0.597], ["O", 0.8725, 0.2042, 0.8962], ["Y", 0.4252, 0.5531, 0.7836], ["O", 0.687, 0.8694, 0.7781], ["Y", 0.0744, 0.5645, 0.7682], ["Y", 0.0242, 0.5306, 0.9567], ["Y", 0.1941, 0.5053, 0.8671], ["O", 0.0429, 0.4044, 0.8026], ["O", 0.5326, 0.2358, 0.6704], ["O", 0.4499, 0.502, 0.4746], ["Y", 0.5032, 0.9193, 0.7967], ["O", 0.3929, 0.8589, 0.7423], ["O", 0.7588, 0.0379, 0.9535], ["O", 0.642, 0.446, 0.5469], ["O", 0.4525, 0.3557, 0.7906], ["O", 0.693, 0.337, 0.7444], ["Sr", 0.3675, 0.0262, 0.7003], ["Y", 0.1279, 0.7948, 0.6765], ["Y", 0.8877, 0.7554, 0.7358], ["O", 0.0051, 0.4704, 0.6114], ["O", 0.8181, 0.734, 0.4773], ["O", 0.7954, 0.2813, 0.4703], ["O", 0.6189, 0.5266, 0.8641], ["Y", 0.7377, 0.2596, 0.6668], ["N", 0.2018, 0.4682, 0.9461], ["O", 0.8868, 0.9497, 0.7354], ["O", 0.1036, 0.0944, 0.8823], ["O", 0.883, 0.5394, 0.7383], ["Y", 0.6863, 0.9677, 0.7144], ["O", 0.2341, 0.5869, 0.8046], ["O", 0.5401, 0.6912, 0.6305], ["O", 0.4518, 0.7278, 0.8111], ["O", 0.8094, 0.5804, 0.982], ["Sr", 0.2424, 0.5149, 0.5044], ["Y", 0.2586, 0.9814, 0.8877], ["O", 0.5372, 0.0851, 0.7508], ["N", 0.9464, 0.7066, 0.6596], ["O", 0.8865, 0.9248, 0.8834], ["O", 0.3055, 0.7006, 0.67], ["O", 0.927, 0.2835, 0.7001], ["O", 0.7875, 0.0719, 0.5339], ["O", 0.8873, 0.8925, 0.986], ["O", 0.5876, 0.8011, 0.5178], ["O", 0.2232, 0.9798, 0.9561], ["Y", 0.6791, 0.5342, 0.7191], ["O", 0.7954, 0.6776, 0.8806], ["O", 0.2941, 0.4367, 0.6211], ["O", 0.8191, 0.3704, 0.8318], ["O", 0.1423, 0.9932, 0.6741], ["O", 0.6968, 0.7353, 0.7015], ["Y", 0.3209, 0.1698, 0.5229], ["Y", 0.6351, 0.3875, 0.8176], ["Y", 0.5612, 0.6051, 0.52], ["Y", 0.8031, 0.4348, 0.5898], ["O", 0.901, 0.3761, 0.9863], ["O", 0.1094, 0.1439, 0.4408], ["Y", 0.3608, 0.7209, 0.6035], ["Y", 0.7705, 0.8749, 0.5308], ["Y", 0.6934, 0.7096, 0.8236], ["O", 0.1683, 0.7924, 0.6077], ["O", 0.7619, 0.4682, 0.6583], ["N", 0.4692, 0.5327, 0.7171], ["N", 0.3951, 0.3587, 0.9733], ["O", 0.3046, 0.2827, 0.4645], ["O", 0.9492, 0.1663, 0.7918], ["O", 0.8983, 0.391, 0.5342], ["O", 0.0605, 0.6444, 0.5262], ["O", 0.9714, 0.9621, 0.4694], ["O", 0.4904, 0.7703, 0.943], ["Y", 0.1452, 0.316, 0.597], ["O", 0.1407, 0.6044, 0.4373], ["Y", 0.8964, 0.564, 0.5098], ["Y", 0.8935, 0.3358, 0.7646], ["O", 0.2394, 0.7862, 0.8721], ["Y", 0.6815, 0.2428, 0.53], ["Sr", 0.9874, 0.2045, 0.51], ["O", 0.1962, 0.3184, 0.869], ["Y", 0.9716, 0.0859, 0.6999], ["N", 0.7382, 0.244, 0.5991], ["Sr", 0.7082, 0.8331, 0.9191], ["Y", 0.4867, 0.7443, 0.6951], ["Y", 0.518, 0.2733, 0.7341], ["Sr", 0.2384, 0.8096, 0.793], ["O", 0.355, 0.1399, 0.9044], ["O", 0.0031, 0.5217, 0.8934], ["O", 0.3848, 0.6565, 0.5416], ["O", 0.7277, 0.8966, 0.5959], ["Y", 0.2249, 0.2466, 0.9303], ["O", 0.1826, 0.3162, 0.535], ["O", 0.588, 0.8443, 0.8599], ["Y", 0.3947, 0.863, 0.5173], ["O", 0.6337, 0.6136, 0.4468], ["Y", 0.0058, 0.2557, 0.8472], ["Y", 0.9574, 0.0538, 0.9236], ["Y", 0.2997, 0.5106, 0.6804], ["Sr", 0.5509, 0.0226, 0.6067], ["Y", 0.5095, 0.4299, 0.9108], ["O", 0.061, 0.1906, 0.9652], ["O", 0.4349, 0.007, 0.4741], ["Y", 0.086, 0.8519, 0.5087], ["O", 0.3793, 0.5382, 0.88], ["N", 0.8005, 0.0713, 0.6679], ["Y", 0.6875, 0.2031, 0.9181], ["O", 0.503, 0.1891, 0.5461], ["O", 0.0906, 0.7491, 0.7395], ["O", 0.5349, 0.9295, 0.6738], ["O", 0.0377, 0.7234, 0.9553], ["O", 0.1319, 0.4908, 0.7097], ["Sr", 0.4727, 0.3256, 0.6042], ["Y", 0.0071, 0.6902, 0.5919], ["Y", 0.425, 0.726, 0.8778], ["O", 0.3888, 0.901, 0.5842], ["O", 0.5756, 0.1777, 0.969], ["Y", 0.1874, 0.0036, 0.5959]]}, "definitions": "The barrier for holes is the channel's valence edge less the insulator's, and that for electrons is the insulator's conduction edge less the channel's. By our own rule, the glass's valence edge passes over one filled level for every 20 anions, which in oxides usually puts it 0.2 to 0.7 eV under the highest, and with nitrogen can put it further. Its conduction edge passes over up to as many empty levels that are spread over fewer than ten atoms.", "run_times": ["r²SCAN and HSE06 on the channel's crystal in our DFT code (8 atoms): 227 s on 16 vCPUs (AMD EPYC).", "melt, quench and vibrations of the glass with PET-MAD, 6 runs (105 atoms): 1,587 to 2,153 s each on 4 vCPUs (AMD EPYC).", "r²SCAN relaxation of the glass in our DFT code, 6 runs (105 atoms): 114 to 481 s each on 16 vCPUs (AMD EPYC, Intel Xeon).", "levels of the glass in our DFT code, once with HSE06 and twice with dielectric-dependent PBE0, 6 runs (105 atoms): 226 to 676 s each on 16 vCPUs (AMD EPYC, Intel Xeon).", "melt and quench of the insulator on the channel with PET-MAD, 10 runs (220 atoms): 1,095 to 3,314 s each on 16 vCPUs (AMD EPYC).", "r²SCAN relaxation of the stack in our DFT code, 10 runs (220 atoms): 215 to 491 s each on 16 vCPUs (AMD EPYC, Intel Xeon)."]}